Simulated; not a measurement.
{"title": "In(CH₃)₃(g) + H* → In(CH₃)₂* + CH₄(g), at a surface Ga atom on H-covered GaN(0001)", "sort": "exchange with a surface group", "process": "epitaxy on GaN from the vapour, or its doping, pretreatment or contamination", "equation": "In(CH₃)₃(g) + H* → In(CH₃)₂* + CH₄(g)", "surface": "H-covered GaN(0001): the face that ends in Ga. Three top atoms in four bear H. The site is a surface Ga atom. In the equation, * marks a group on the surface.", "molecules": ["trimethylindium"], "series": [{"series": "exchange with a surface group, as the reaction changes (crystal: GaN; face: (0001); cover of the other sites: H; at a surface Ga atom, with one top atom in four uncovered)", "what_changes": "the reaction", "here": "In(CH₃)₃(g) + H* → In(CH₃)₂* + CH₄(g)"}, {"series": "exchange with a surface group, as the crystal changes (reaction: In(CH₃)₃(g) + H* → In(CH₃)₂* + CH₄(g); face: (0001); cover of the other sites: H)", "what_changes": "the crystal", "here": "GaN, at a surface Ga atom, with one top atom in four uncovered"}, {"series": "exchange with a surface group, as the face changes (reaction: In(CH₃)₃(g) + H* → In(CH₃)₂* + CH₄(g); crystal: GaN; cover of the other sites: H)", "what_changes": "the face", "here": "(0001), at a surface Ga atom, with one top atom in four uncovered"}], "method": {"slab": "The slab has 8 atomic layers, and was built at the bulk's r²SCAN+rVV10 lattice constants. Its lowest two layers are held, as is the underside's ending of H on three dangling bonds in four and BF₃ on the fourth. The top's reconstruction and cover were chosen, and weren't tested against others. For this record DFT relaxed all but the 45 held atoms of the slab's 126 (Ga₄₈B₃N₄₈H₁₈F₉), in a periodic cell of 11.01 by 11.01 Å at 120° (1.05 nm²) that is 30 Å high.", "dft": "Plane-wave PAW DFT in our DFT code, with a cutoff of 570 eV (around which the plane waves fade out), a 2×2 mesh of k-points shifted from Γ by 0.5 and 0.5 of a step, Gaussian smearing of 0.02 eV and a dipole correction. Each gas is one molecule in a box, at the same cutoff. Structures were converged on r²SCAN+rVV10's own forces, to 0.03 eV/Å unless a doubt says otherwise, by our optimiser, in which a learned potential only chooses the next point. Each energy is then a single point with a search for lower electronic states, magnetic ones included. The values in HSE06-D3(BJ), rev-vdW-DF2 and RPBE are such single points on r²SCAN+rVV10's structures, and not those methods' own minima or saddles. RPBE has no dispersion term, so can put a state that dispersion binds, as it does a large adsorbed molecule, far too high.", "search": "Paths were searched with the potential PET-MAD (PET-MAD-S 1.6, learned from r²SCAN without spin), with D3(BJ) added. From 1 choice of reacting atoms it relaxed 112 poses with the bonds half made, tried to climb from 16 of them to saddles, and drove the bonds from 10 other starts, and found 10 paths, repeats included. 2 of the lowest paths were then tried in DFT. The record gives one that runs downhill from the gas if there is one, and otherwise the lowest, preferring those without side reactions. Each saddle has a negative curvature in DFT, and was followed down on both sides. A lower path, or another reaction altogether, may exist. Any barrier between the gas and the path's start wasn't searched for in DFT.", "zero_point_terms": "They are harmonic, from the vibrations of 18 atoms at and around the reacting bonds, with all the others held. Each is for r²SCAN+rVV10's own states, and needn't suit a method whose value is between others.", "warnings": "The optimiser's points go through the program's interface for dynamics, which can warn of a trajectory's energy whenever the search jumps to an unrelated structure. A real change of electronic state at a given structure shows against its single point, and is then listed as a doubt."}, "known_errors": ["This sort of step hasn't been checked against measurements. Where 17 of our saddles' energies from the gas were set against experiments, mostly for small molecules on silicon and metals, r²SCAN+rVV10 was off by 0.38 eV on average (70% of their mean size), and too low in 16. On the same structures the error was 0.30 eV (55%) in rev-vdW-DF2, 0.28 eV (51%) in RPBE.", "In 94 random steps of this kind, a second search with two to four times the tries found a path more than 0.1 eV lower, or one with no barrier, in 6, where barriers averaged 1.0 eV. Six slower ones hadn't ended, and neither search can find a mechanism that wasn't among its routes.", "On our structures, mostly of non-metals, VASP's single points repeated 133 of r²SCAN+rVV10's barriers to 0.008 eV on average (1% of their mean size), and 159 reaction energies to 0.012 eV (1%). A finer k-mesh moved such values by under 0.01 eV on average (under 1%), and by 0.17 eV at most.", "Energies are electronic ones, extrapolated to no smearing, with no zero-point, thermal or entropy terms and no spin–orbit coupling. They hold for this slab and coverage, and the slab's size wasn't varied for this case."], "doubts": ["Some of these results are doubtful; see the notes after them."], "reacting_bonds": {"site_and_mechanism": "the molecule's C atom bonds to the surface group's H atom, and the rest of the molecule stays on the surface", "bonds_to_form": ["C128–H125"], "bonds_to_break": ["In127–C128", "Ga6–H125"], "pairs_that_the_search_drew_together": ["In127–Ga6"]}, "outcome": "One saddle was found on the path.", "values": [{"quantity": "barrier, with further reactions"}, {"quantity": "saddle's energy from the gas", "definition": "The energy of the saddle less that of the reactants apart. It's negative where the saddle lies below the gas's level.", "eV": {"r²SCAN+rVV10": 0.69, "HSE06-D3(BJ)": 0.66, "rev-vdW-DF2": 0.76, "RPBE": 1.77}, "agreement": "The slab's 3 methods with dispersion agree on the sign, and span 0.10 eV, or 14% of r²SCAN+rVV10's value. RPBE, without dispersion, has the same sign as r²SCAN+rVV10.", "zero_point_term_to_add_eV": {"r²SCAN+rVV10": 0.0}}, {"quantity": "reverse barrier", "definition": "The energy of the saddle less that of the path's end.", "eV": {"HSE06-D3(BJ)": 1.0, "rev-vdW-DF2": 1.02, "RPBE": 1.15}, "zero_point_term_to_add_eV": {"r²SCAN+rVV10": -0.13}}, {"quantity": "reaction energy, with further reactions"}, {"quantity": "reaction energy before anything leaves"}, {"quantity": "desorption energy of what leaves, with further reactions"}], "rate_constants": {"about": "log₁₀ of rates in s⁻¹ over one saddle at one site, by harmonic transition-state theory. Each takes its method's energies, and r²SCAN+rVV10's quantum vibrations of the atoms that the zero-point terms cover, with those under 50 cm⁻¹ raised to that. The spread is that of the methods with dispersion. It isn't the whole error, since tunnelling, other paths, anharmonic motion and the other atoms' entropy are left out. None is given where a barrier is too low for the theory, or from a molecule that the method binds by under 3kT. They haven't been checked against measurements, and aren't rates of growth or etching.", "tables": [{"of": "From the gas over the saddle. It's for a free site and an ideal gas at 1 Torr, and holds while adsorbed molecules mostly desorb again. None is given where they would mostly fill the site.", "rates": [{"celsius": 700, "log10_per_second": {"r²SCAN+rVV10": -3.9, "HSE06-D3(BJ)": -3.8, "rev-vdW-DF2": -4.3, "RPBE": -9.5}, "spread_in_decades": 0.5}, {"celsius": 900, "log10_per_second": {"r²SCAN+rVV10": -3.2, "HSE06-D3(BJ)": -3.1, "rev-vdW-DF2": -3.5, "RPBE": -7.8}, "spread_in_decades": 0.4}, {"celsius": 1100, "log10_per_second": {"r²SCAN+rVV10": -2.6, "HSE06-D3(BJ)": -2.5, "rev-vdW-DF2": -2.9, "RPBE": -6.6}, "spread_in_decades": 0.4}]}]}, "states": {"about": "All of these are r²SCAN+rVV10's, unless a key names another method. An atom's number is its place in the cell, and a bonded neighbour is any atom within about 1.3 times the sum of the covalent radii, which at a saddle can be a mere contact. Energies count from the surface before the step, with any arriving gas far away. An imaginary wavenumber is from DFT's curvature along a direction that the optimiser's model gave, so its size is a lower limit. Stiff vibrations are the harmonic ones above 1300 cm⁻¹, of the atoms around the reacting bonds alone. A slab's gap and edges are those of the whole thin slab at its k-points, surface states and underside included, so they aren't the material's own. Those points omit Γ, so they can overstate even the slab's gap, and serve only to compare states. Where a molecule has no bound empty level, its LUMO is a state of its box. The dipole is the whole cell's, and is positive where its positive end is on top.", "in_order": [{"state": "the surface before the step", "is": "a minimum", "lengths_Å": {"Ga6–H125": 1.55}, "stiff_vibrations_per_cm": [1992], "bonded_neighbours_Å": {"Ga6": "H125 1.55, N17 1.96, N16 1.98, N20 1.99", "H125": "Ga6 1.55"}, "bader_charges_e": {"Ga6": 1.49, "H125": -0.37}, "gap_eV": {"r²SCAN+rVV10": 3.24, "HSE06-D3(BJ)": 4.14}, "band_edges_from_the_vacuum_eV": {"r²SCAN+rVV10": {"highest_filled": -7.14, "lowest_empty": -3.9}, "HSE06-D3(BJ)": {"highest_filled": -7.67, "lowest_empty": -3.53}}, "dipole_e_Å": 0.63}, {"state": "the arriving gas", "is": "a molecule of InC₃H₉", "lengths_Å": {"In127–C128": 2.17}, "bonded_neighbours_Å": {"In127": "C128 2.17, C132 2.17, C136 2.17", "C128": "H130 1.09, H131 1.09, H129 1.09, In127 2.17"}, "bader_charges_e": {"In127": 1.23, "C128": -0.38}, "homo_lumo_gap_eV": {"r²SCAN+rVV10": 4.76, "HSE06-D3(BJ)": 5.4}}, {"state": "the path's start", "is": "a minimum", "energy_eV": -1.82, "lengths_Å": {"C128–H125": 2.82, "In127–C128": 2.14, "Ga6–H125": 1.56, "In127–Ga6": 4.42}, "bonded_neighbours_Å": {"Ga6": "H125 1.56, N20 1.95, N17 1.97, N16 1.97", "H125": "Ga6 1.56", "In127": "H120 1.94, C132 2.14, C128 2.14", "C128": "H130 1.09, H131 1.09, H129 1.09, In127 2.14"}, "bader_charges_e": {"Ga6": 1.5, "H125": -0.41, "In127": 1.26, "C128": -0.37, "sum over the atoms from the gas": 0.2}, "gap_eV": {"r²SCAN+rVV10": 3.26, "HSE06-D3(BJ)": 4.16}, "dipole_e_Å": 1.46, "other_bonds_since_the_reactants": "Ga10–C136 and H120–In127 formed, and In127–C136 parted"}, {"state": "the saddle", "is": "a saddle", "energy_eV": 0.69, "lengths_Å": {"C128–H125": 1.37, "In127–C128": 2.42, "Ga6–H125": 2.01, "In127–Ga6": 3.8}, "angles_deg": {"In127–C128–H125": 69, "Ga6–H125–C128": 159}, "imaginary_wavenumber_per_cm": 1082, "bonded_neighbours_Å": {"Ga6": "N17 2.07, N16 2.08, N20 2.09", "H125": "C128 1.37", "In127": "H120 1.97, C132 2.14, C136 2.16, C128 2.42", "C128": "H130 1.09, H131 1.09, H129 1.11, H125 1.37, In127 2.42"}, "bader_charges_e": {"Ga6": 0.87, "H125": 0.08, "In127": 1.31, "C128": -0.37}, "gap_eV": {"r²SCAN+rVV10": 1.36, "HSE06-D3(BJ)": 1.94}, "dipole_e_Å": 1.29, "other_bonds_since_the_reactants": "H120–In127 formed"}, {"state": "the path's end", "is": "a minimum", "energy_eV": -0.27, "lengths_Å": {"C128–H125": 1.09, "In127–C128": 3.46, "Ga6–H125": 3.24, "In127–Ga6": 4.58}, "bonded_neighbours_Å": {"Ga6": "N17 2.15, N16 2.15, N20 2.18", "H125": "C128 1.09", "In127": "H120 1.98, H124 2.02, C132 2.14, C136 2.15", "C128": "H130 1.09, H131 1.09, H129 1.09, H125 1.09"}, "bader_charges_e": {"Ga6": 0.65, "H125": 0.01, "In127": 1.26, "C128": -0.01}, "gap_eV": {"r²SCAN+rVV10": 1.16, "HSE06-D3(BJ)": 1.7}, "dipole_e_Å": 1.29, "other_bonds_since_the_reactants": "H120–In127 and H124–In127 formed"}, {"state": "the surface after the step", "is": "a minimum", "lengths_Å": {"In127–Ga6": 4.55}, "bonded_neighbours_Å": {"Ga6": "N17 2.16, N16 2.16, N20 2.19", "In127": "H120 1.97, H124 2.00, C132 2.14, C136 2.15"}, "bader_charges_e": {"Ga6": 0.63, "In127": 1.25}, "gap_eV": {"r²SCAN+rVV10": 1.19, "HSE06-D3(BJ)": 1.74}, "band_edges_from_the_vacuum_eV": {"r²SCAN+rVV10": {"highest_filled": -4.02, "lowest_empty": -2.83}, "HSE06-D3(BJ)": {"highest_filled": -4.21, "lowest_empty": -2.47}}, "dipole_e_Å": 1.26, "other_bonds_since_the_reactants": "H120–In127 and H124–In127 formed"}, {"state": "the leaving gas", "is": "a molecule of CH₄", "lengths_Å": {"C128–H125": 1.09}, "bonded_neighbours_Å": {"H125": "C128 1.09", "C128": "H129 1.09, H131 1.09, H130 1.09, H125 1.09"}, "bader_charges_e": {"H125": -0.01, "C128": 0.02}, "homo_lumo_gap_eV": {"r²SCAN+rVV10": 9.74, "HSE06-D3(BJ)": 10.18}}]}, "structures": {"about": "Positions in Å of the reacting groups and the atoms that hold them, with the vacuum along +z. The slab is periodic in its plane, so two bonded atoms may be printed a cell apart. The minima and saddles are r²SCAN+rVV10's.", "the path's start": "Ga6 3.67 3.19 16.47; Ga10 3.68 6.36 16.49; N16 4.60 1.60 15.75; N17 1.84 3.17 15.75; N20 4.59 4.76 15.77; H120 0.91 4.72 18.02; H124 0.86 7.98 18.03; H125 3.64 3.11 18.02; In127 1.46 4.96 19.86; C128 2.45 3.20 20.58; H129 2.19 3.06 21.63; H130 2.12 2.34 20.00; H131 3.52 3.32 20.47; C132 0.27 6.55 20.65; H133 0.72 6.91 21.57; H134 0.19 7.36 19.92; H135 -0.73 6.16 20.86; C136 3.56 6.29 18.48; H137 4.37 6.80 19.00; H138 3.60 5.23 18.75; H139 2.62 6.80 18.75", "the saddle": "Ga6 3.63 3.18 16.74; Ga10 3.69 6.35 16.14; N16 4.60 1.62 15.78; N17 1.82 3.16 15.74; N20 4.60 4.75 15.77; H120 0.90 4.68 18.00; H124 0.89 7.89 18.06; H125 3.19 3.31 18.70; In127 1.99 5.07 19.59; C128 3.10 2.96 20.02; H129 2.76 3.28 21.02; H130 2.61 2.00 19.84; H131 4.18 2.83 20.09; C132 0.40 5.14 21.03; H133 0.78 5.38 22.02; H134 -0.32 5.90 20.72; H135 -0.09 4.17 21.05; C136 3.59 6.31 18.85; H137 4.16 6.82 19.63; H138 4.30 5.67 18.31; H139 3.15 7.12 18.25", "the path's end": "Ga6 3.64 3.15 16.89; Ga10 3.71 6.34 16.10; N16 4.62 1.60 15.76; N17 1.80 3.16 15.77; N20 4.61 4.75 15.78; H120 0.82 4.92 18.02; H124 0.87 7.84 18.01; H125 2.32 3.53 19.82; In127 1.39 6.35 19.27; C128 2.28 3.43 20.90; H129 1.88 4.32 21.39; H130 1.63 2.58 21.14; H131 3.28 3.24 21.27; C132 -0.16 6.42 20.74; H133 0.26 6.67 21.71; H134 -0.89 7.17 20.45; H135 -0.64 5.45 20.79; C136 3.52 6.36 18.96; H137 4.04 6.43 19.91; H138 3.83 5.41 18.51; H139 3.83 7.24 18.39"}, "notes_on_the_results": {"doubts": ["By the path's start, Ga10–C136 and H120–In127 formed, and In127–C136 parted too. The equation doesn't show that, and the energies include it.", "By the surface after the step, H124–In127 formed too. The equation doesn't show that, and the energies include it."]}, "run_times": ["relaxations with the learned potential PET-MAD and D3(BJ) (126 atoms): 36 s on 8 vCPUs (AMD EPYC).", "search for the step's paths with the learned potential PET-MAD and D3(BJ) (139 atoms): 1,374 s on 16 vCPUs (AMD EPYC).", "r²SCAN+rVV10 relaxation in our DFT code, with the learned potential PET-MAD choosing the steps, 3 runs (126 to 139 atoms): 68 to 196 s each on 16 vCPUs (AMD EPYC).", "r²SCAN+rVV10 single point in our DFT code, with a search for lower electronic states, 6 runs (126 to 139 atoms): 128 to 169 s each on 16 vCPUs (AMD EPYC).", "r²SCAN+rVV10 relaxation of a molecule in our DFT code, with the learned potential PET-MAD choosing the steps, 2 runs (5 to 13 atoms): 13 to 29 s each on 8 vCPUs (AMD EPYC).", "r²SCAN+rVV10 single point of a molecule in our DFT code, with a search for lower electronic states, 2 runs (5 to 13 atoms): 14 to 27 s each on 8 vCPUs (AMD EPYC).", "r²SCAN+rVV10 search for saddles and their ends in our DFT code, with the learned potential PET-MAD choosing the steps (139 atoms): 1,483 s on 16 vCPUs (AMD EPYC).", "rev-vdW-DF2 single point of a molecule in our DFT code, with a search for lower electronic states, 2 runs (5 to 13 atoms): 12 to 19 s each on 8 vCPUs (AMD EPYC).", "RPBE single point of a molecule in our DFT code, with a search for lower electronic states, 2 runs (5 to 13 atoms): 7 to 12 s each on 8 vCPUs (AMD EPYC).", "HSE06-D3(BJ) single point of a molecule in our DFT code, with a search for lower electronic states, 2 runs (5 to 13 atoms): 12 to 27 s each on 8 vCPUs (AMD EPYC).", "rev-vdW-DF2 single point in our DFT code, with a search for lower electronic states (126 atoms): 135 s on 16 vCPUs (AMD EPYC).", "RPBE single point in our DFT code, with a search for lower electronic states (126 atoms): 85 s on 16 vCPUs (AMD EPYC).", "HSE06-D3(BJ) single point in our DFT code, with a search for lower electronic states (126 atoms): 30 s on one H100.", "rev-vdW-DF2 single points on 4 structures in our DFT code, with a search for lower electronic states (139 atoms): 520 s on 16 vCPUs (AMD EPYC).", "RPBE single points on 4 structures in our DFT code, with a search for lower electronic states (139 atoms): 568 s on 16 vCPUs (AMD EPYC).", "HSE06-D3(BJ) single points on 4 structures in our DFT code, with a search for lower electronic states (139 atoms): 116 s on one H100.", "r²SCAN+rVV10 force constants by finite differences in our DFT code, 5 runs (126 to 139 atoms): 433 to 2,307 s each on 16 vCPUs (AMD EPYC, Intel Xeon).", "r²SCAN+rVV10 force constants by finite differences in our DFT code, 2 runs (5 to 13 atoms): 58 to 249 s each on 8 vCPUs (AMD EPYC)."]}